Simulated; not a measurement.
{"formula": "Sc3Mg2Zr3", "space_group": "Immm", "property": "electric field gradients and quadrupole couplings", "method": {"name": "r²SCAN", "program": "dft", "known_error": "In our tests on 74 crystals, none a known magnet or with a U, 83 quadrupole couplings lay typically 10% from the measured ones, but small ones can be far off, and in four salts with nearly degenerate d orbitals Fe's Mössbauer splittings were mostly 1.6 to 3 times too large."}, "notes": ["The gradients are for atoms at rest. Vzz is the tensor's principal value of largest size. A coupling is the size of eQVzz/h, for the isotope's tabulated quadrupole moment Q (Stone, IAEA, INDC(NDS)-0833, 2021). A site's number counts its element's sites in the structure's order.", "The gradients are those of the magnetic state, whose order, uneven filling of the orbitals or slight distortion can give a site a gradient or an asymmetry that the structure's symmetry forbids. Where it makes a site's atoms differ, the largest is given. An NQR line leaves out the hyperfine field of that order, which would split it.", "The remaining notes are on the crystal's structure and ground state.", "r²SCAN can give a metal moments that are too large, or that the real one lacks, and can choose the wrong order."], "caution": "Some of these results are doubtful; see the notes after them.", "structure": {"cell": {"a": 4.557, "b": 4.617, "c": 17.881}, "sites": [["Sc", "2a", 0, 0, 0], ["Sc", "4j", 0.5, 0, 0.1258], ["Mg", "4i", 0, 0, 0.2498], ["Zr", "2c", 0.5, 0.5, 0], ["Zr", "4j", 0.5, 0, 0.378]], "relaxed_in": "r²SCAN", "starting_structure": "a calculated one from the Alexandria database"}, "values": {"sites": {"Sc1": {"Vzz_1e21_V_per_m2": -1.29, "asymmetry": 0.25, "Vzz_axis": "along b", "isotope": "45Sc", "quadrupole_coupling_size_MHz": 6.87, "highest_NQR_line_MHz": 1.46}, "Sc2": {"Vzz_1e21_V_per_m2": 1.03, "asymmetry": 0.3, "Vzz_axis": "along c", "isotope": "45Sc", "quadrupole_coupling_size_MHz": 5.48, "highest_NQR_line_MHz": 1.16}, "Mg": {"Vzz_1e21_V_per_m2": -0.49, "asymmetry": 0.05, "isotope": "25Mg", "quadrupole_coupling_size_MHz": 2.37, "highest_NQR_line_MHz": 0.71}, "Zr1": {"Vzz_1e21_V_per_m2": 1.89, "asymmetry": 0.43, "isotope": "91Zr", "quadrupole_coupling_size_MHz": 8.05, "highest_NQR_line_MHz": 2.34}, "Zr2": {"Vzz_1e21_V_per_m2": 0.65, "asymmetry": 0.8, "isotope": "91Zr", "quadrupole_coupling_size_MHz": 2.75, "highest_NQR_line_MHz": 0.751}}}, "ground_state": {"method": "r²SCAN", "program": "dft", "energy_above_hull_meV_per_atom": 47, "magnetic_order": "antiferromagnetic"}, "notes_on_the_results": {"notes": ["At Mg, Zr1 and Zr2, a coarser mesh of k-points may change the gradient by up to a quarter, or by 0.04 × 10²¹ V/m² where it is small.", "Where the asymmetry is near 1, Vzz's sign and axis say little."]}, "run_times": {"this_property": ["r²SCAN single point with electric field gradients, 2 runs (16 atoms, spin-polarised): 72 s (270 k-points) and 2.3 min (576 k-points) on 16 vCPUs (AMD EPYC)."]}}